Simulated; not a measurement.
{"formula": "LaTi2Al20", "space_group": "Fd-3m", "property": "optical response and colour of a metal", "method": {"name": "r²SCAN", "program": "dft", "known_error": "In our tests on 21 metals, its reflectance near 633 nm missed the measured one by 4 percentage points in the median, but by 19 to 28 in copper, TiN and AuAl₂, and in an earlier test by 38 in VN."}, "notes": ["The spectrum is that of independent particles, without local fields or spin–orbit coupling. The free electrons' damping isn't calculated, but taken as 0.1 eV. The transitions between bands are smeared by 0.1 eV, and their lifetimes, which would smooth peaks and dips, are left out.", "A reflectance is a flat surface's at normal incidence, and the colour is that of its mirror reflection in daylight. They and ε are means over polarisations. The film is free-standing and has that mean ε, and the sunlight is AM1.5G. The sphere is far smaller than the wavelength, and a value for a range is a mean over photon energy.", "r²SCAN misplaces the f levels of La, so the transitions from or to them are unreliable.", "The lowest plasmon is taken as the first energy at which ε₁ rises through zero with an ε₂ under 2, or under 5 if that zero is sharp. The strongest peak of energy loss can lie far higher. Over 8 eV ε₁ often grazes zero, so the plasmon can be many eV wide, and another zero could have counted. Its energy hasn't been tested against measurement."], "values": {"unscreened_plasma_energy_of_free_electrons_eV": 3.01, "lowest_plasmon_eV": 15.65, "interband_onset_eV": null, "reflectance_percent": {"450 nm": 66, "550 nm": 71, "633 nm": 73, "650 nm": 74}, "permittivity_at_633_nm": {"ε1": -19, "ε2": 27}, "interband_ε2": {"0.5 eV": 121, "0.75 eV": 152, "1 eV": 103, "1.25 eV": 74, "1.5 eV": 45, "2 eV": 27, "3 eV": 16, "5 eV": 8.3}, "plasmonic_quality_−ε1/ε2_at_633_nm": 0.69, "colour_CIELAB": {"L*": 87, "a*": 0, "b*": 4, "C*": 4}, "sunlight_absorbed_by_an_opaque_piece_percent": 26, "daylight_through_a_10_nm_film_percent": 15, "absorption_of_a_small_sphere_in_water_um2_per_um3": {"400 to 700 nm": 11, "700 to 1350 nm": 2.1}, "mean_interband_ε2_from_800_to_2500_nm": 99}, "structure": {"origin_choice": 2, "cell": {"a": 14.653}, "sites": [["La", "8a", 0.125, 0.125, 0.125], ["Ti", "16d", 0.5, 0.5, 0.5], ["Al", "16c", 0, 0, 0], ["Al", "48f", 0.4873, 0.125, 0.125], ["Al", "96g", 0.0589, 0.0589, 0.3262]], "relaxed_in": "r²SCAN", "starting_structure": "a measured one from the Crystallography Open Database"}, "ground_state": {"method": "r²SCAN", "program": "dft", "energy_above_hull_meV_per_atom": 0, "magnetic_order": "none"}, "notes_on_the_results": {"notes": ["The mean ε₁ first rises through zero at 0.42 eV, but with an ε₂ of 144 that is too damped to count as a plasmon. The lowest zero that is sharp, or has little loss, is the plasmon at 15.65 eV.", "The mean ε₂ of the transitions between bands is already over 1 at 0.3 eV, the lowest energy that is looked at, so no onset is given. A clear window, in which it stays under 1 just above the plasmon, is looked for only where the plasmon lies under 5 eV.", "The absorption of a small sphere of it in water has no strong, clear peak between 0.5 and 5 eV, but rises to 44 μm² per μm³ by 5 eV. The sphere's plasmon needs ε₁ near −3.5 and a small ε₂."]}, "run_times": {"this_property": ["r²SCAN single point with independent-particle optics (46 atoms, 5×5×5 k-mesh, 275 empty bands): 23 min on 16 vCPUs (AMD EPYC)."]}}